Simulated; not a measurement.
{"formula": "BaLa", "space_group": "P4/nmm", "property": "optical response and colour of a metal", "method": {"name": "r²SCAN", "program": "dft", "known_error": "In our tests on 21 metals, its reflectance near 633 nm missed the measured one by 4 percentage points in the median, but by 19 to 28 in copper, TiN and AuAl₂, and in an earlier test by 38 in VN."}, "notes": ["The spectrum is that of independent particles, without local fields or spin–orbit coupling. The free electrons' damping isn't calculated, but taken as 0.1 eV. The transitions between bands are smeared by 0.1 eV, and their lifetimes, which would smooth peaks and dips, are left out.", "A reflectance is a flat surface's at normal incidence, and the colour is that of its mirror reflection in daylight. They and ε are means over polarisations. The film is free-standing and has that mean ε, and the sunlight is AM1.5G. The sphere is far smaller than the wavelength, and a value for a range is a mean over photon energy.", "These are the figures of the magnetic order that is given, and can change much with that order. The plasma energy and colour can be far off if the moments are false. r²SCAN misplaces the f levels of La, so the transitions from or to them are unreliable.", "The lowest plasmon is taken as the first energy at which ε₁ rises through zero with an ε₂ under 2, or under 5 if that zero is sharp. The strongest peak of energy loss can lie far higher.", "The remaining notes are on the crystal's structure and ground state.", "r²SCAN can give a metal moments that are too large, or that the real one lacks, and can choose the wrong order."], "structure": {"origin_choice": 2, "cell": {"a": 4.102, "c": 11.849}, "sites": [["Ba", "2c", 0.25, 0.25, 0.154], ["La", "2c", 0.25, 0.25, 0.6009]], "relaxed_in": "r²SCAN", "starting_structure": "a calculated one from the Alexandria database"}, "values": {"unscreened_plasma_energy_of_free_electrons_eV": 2.67, "least_unscreened_plasma_energy_over_polarisations_eV": 2.13, "polarisation_of_plasmon_and_onset": "across c", "lowest_plasmon_eV": 7.89, "interband_onset_eV": null, "reflectance_percent": {"450 nm": 60, "550 nm": 59, "633 nm": 60, "650 nm": 61}, "permittivity_at_633_nm": {"ε1": -7.2, "ε2": 14}, "interband_ε2": {"0.5 eV": 48, "0.75 eV": 37, "1 eV": 34, "1.25 eV": 26, "1.5 eV": 21, "2 eV": 14, "3 eV": 5.3, "5 eV": 1.9}, "plasmonic_quality_−ε1/ε2_at_633_nm": 0.5, "colour_CIELAB": {"L*": 81, "a*": 1, "b*": 0, "C*": 1}, "sunlight_absorbed_by_an_opaque_piece_percent": 39, "daylight_through_a_10_nm_film_percent": 34, "width_of_hyperbolic_range_eV": 0.0, "absorption_of_a_small_sphere_in_water_um2_per_um3": {"400 to 700 nm": 29, "700 to 1350 nm": 6.1}, "mean_interband_ε2_from_800_to_2500_nm": 33}, "ground_state": {"method": "r²SCAN", "program": "dft", "energy_above_hull_meV_per_atom": 86, "magnetic_order": "ferromagnetic"}, "notes_on_the_results": {"notes": ["The free electrons' plasma energy is 2.67 eV (2.9 across c and 2.1 along c). The plasmon is given for light polarised across c, where the crystal conducts best. That polarisation's ε₁ first rises through zero at 0.82 eV, but with an ε₂ of 30 that is too damped to count as a plasmon. The lowest zero that is sharp, or has little loss, is the plasmon at 7.89 eV. By axis, the lowest plasmons are: 7.89 eV (a zero at 0.82 eV is too damped) across c and 7.82 eV (a zero at 0.26 eV is too damped) along c.", "For light polarised across c, the ε₂ of the transitions between bands is already over 1 at 0.3 eV, the lowest energy that is looked at, so no onset is given. A clear window, in which it stays under 1 just above the plasmon, is looked for only where the plasmon lies under 5 eV.", "At 633 nm, depending on the polarisation, it reflects 60% across c and 62% along c, a contrast of 3 points by the unrounded values.", "Between 0.5 and 5 eV, a small sphere of it in water absorbs with its most prominent peak at 4.36 eV, where its cross-section for each volume is 195 μm² per μm³ and ε is −2.7 + 2.0i. The sphere's plasmon needs ε₁ near −3.5 and a small ε₂.", "From 0.3 eV, the lowest energy that is looked at, to 0.73 eV, ε₁ is negative for one polarisation and positive for another, and that is the widest of several such stretches. But to count as hyperbolic it has to be larger in size than ε₂ in both, and no such range is 0.05 eV wide. Within that stretch it comes nearest at 0.40 eV, where ε is −27 + 59i across c and 27 + 57i along c."]}, "run_times": {"this_property": ["r²SCAN single point with independent-particle optics (4 atoms, 1,152 k-points, 110 bands, k·p interpolation between the k-points, spin-polarised): 96 s on 16 vCPUs (AMD EPYC)."]}}